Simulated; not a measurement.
{"formula": "Gd2AsCl2", "space_group": "P-3m1", "property": "relaxed structure and formation energy", "method": {"name": "r²SCAN+rVV10", "program": "dft", "known_error": "On layered crystals in our tests, it missed measured formation enthalpies by 0.08 eV per atom and volumes by 1.9% on average. Its competing phases and elements may have used any of our builds. Put on one zero, their energies agreed within 0.13 meV per atom in nine of ten, but about one magnetic run in fifty ended in another state."}, "notes": ["A learned potential took the relaxation's first steps, and DFT finished it. No distortion of lower symmetry was looked for, except any that an order of spins or orbitals brings, so the crystal may be unstable against one.", "The hull is built from a list of measured and predicted phases of these elements, in the same method. Most of those were relaxed by a learned potential and then loosely by DFT, which in a few left the potential's cell as it was.", "The states at the Fermi level are averaged over about 0.1 eV.", "Our list of phases has no other structure of this formula, so none was compared.", "Without a U, r²SCAN+rVV10 can turn an insulating oxide or halide with moments into a metal."], "caution": "Some of these results are doubtful; see the notes after them.", "values": {"formation_energy_eV_per_atom": -2.192, "energy_above_hull_meV_per_atom": 0, "cohesive_energy_eV_per_atom": 5.04, "band_gap_eV": 0.0, "states_at_fermi_level_per_eV_per_atom": 0.3, "unenhanced_sommerfeld_coefficient_mJ_per_K2_per_mol_of_atoms": 0.71, "density_g_per_cm3": 5.84, "volume_Å3_per_atom": 26.19, "magnetic_order": "antiferromagnetic", "kind_of_order_is_decided_in_this_method": true, "net_moment_μB_per_formula_unit": 0.0, "dimensions_of_bonding": 2, "is_polar": false, "nearest_neighbours_Å": {"Gd–Cl": 2.83, "Gd–As": 2.84}, "neighbours": {"Gd": "3 Cl at 2.83 Å and 3 As at 2.84 Å [GdCl₃As₃ octahedron]", "As": "6 Gd at 2.84 Å", "Cl": "3 Gd at 2.83 Å"}, "shortest_distances_of_other_pairs_Å": {"Gd–Gd": 4.0}, "lowest_mixture_of_other_formulas": [{"formula": "Gd4As3Cl", "space_group": "I4/mmm", "share_of_atoms": 0.533, "formation_energy_eV_per_atom": -1.8, "structure_is_by_analogy": true}, {"formula": "GdCl3", "space_group": "P6_3/m", "share_of_atoms": 0.267, "formation_energy_eV_per_atom": -2.69, "structure_is_from": "the Materials Project"}, {"formula": "GdCl2", "space_group": "R3m", "share_of_atoms": 0.2, "formation_energy_eV_per_atom": -2.429, "structure_is_from": "Alexandria"}], "energy_above_that_mixture_meV_per_atom": -29}, "structure": {"cell": {"a": 4.044, "c": 9.243}, "sites": [["Gd", "2d", "1/3", "2/3", 0.1756], ["As", "1a", 0, 0, 0], ["Cl", "2d", "1/3", "2/3", 0.6517]], "relaxed_in": "r²SCAN+rVV10", "before_relaxation": {"source": "a calculated one, made by putting other elements into a structure from the Materials Project or the Crystallography Open Database and relaxing it with the learned potential PET-OMat", "space_group": "P-3m1", "cell": {"a": 4.108, "c": 10.07}, "sites": [["Gd", "2d", "1/3", "2/3", 0.1622], ["As", "1a", 0, 0, 0], ["Cl", "2d", "1/3", "2/3", 0.6807]]}}, "notes_on_the_results": {"notes": ["Through its 3 As and 3 Cl, Gd shares edges with 9 Gd, and corners with 3 Gd (Gd–As–Gd 180°).", "The strongest bonds, judged by their lengths, form layers, and the shortest contact between those is Cl–Cl at 3.65 Å.", "The formation energy is relative to ferromagnetic hcp Gd, grey As and Cl₂ molecules.", "Its electrons could fill whole bands, but these overlap the next by at least 1.51 eV.", "r²SCAN+rVV10 can choose the wrong magnetic order in a metal."]}, "run_times": {"relaxation_and_ground_state": ["r²SCAN+rVV10 single point, 17 runs (spin-polarised): from 8 s (5 atoms, 243 k-points, light settings) to 40 s (10 atoms, 150 k-points, light settings) on 4 vCPUs, summing to 5.9 min.", "r²SCAN+rVV10 relaxation, 3 runs (spin-polarised): from 16 s (5 atoms, 324 k-points, 2 steps) to 34 s (10 atoms, 441 k-points, 4 steps) on 4 vCPUs, summing to 67 s.", "r²SCAN+rVV10 relaxation (5 atoms, 882 k-points, spin-polarised, 6 steps): 21 s on 16 vCPUs (AMD EPYC).", "r²SCAN+rVV10 single point with band energies (10 atoms, 441 k-points, bands at 115 k-points, spin-polarised): 57 s on 4 vCPUs (Intel Xeon 6975P-C).", "Together these used 38 vCPU-minutes."]}}